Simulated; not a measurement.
{"formula": "Cu2HgSnTe2Se2", "space_group": "Fmm2", "property": "orbital make-up of the electronic states", "method": {"name": "r²SCAN+rVV10, with Löwdin's projections of the states", "program": "our DFT code", "known_error": "In our tests on 61 crystals, our DFT code and VASP agreed within 0.05 eV on a centre and 1 point on a share nine times in ten, but another choice of orbitals often changes a share by 10 to 60% of itself, and typically moves a centre by 0.1 eV, or by 0.3 for an early metal's d and 0.7 for a metal's p."}, "notes": ["Our DFT code projects the states on free atoms' orbitals, made orthogonal by Löwdin's method, and our own script averages over energy, so counts and shares are approximate.", "A shell's centre is the mean energy of the middle 80% of its filled states, over all its element's atoms, and its marks are the means around their 10% and 90% points. Its count includes its share of the bonds, so a formally empty shell has one too.", "Energies are from the Fermi level, and states are counted down to −12 eV, or −17 for Hg 5d, Sn 5s, Sn 5p, Te 5s, Te 5p and Se 4p. A shell may have gaps between its marks, so its centre is a mean and needn't be a level. Weight in a distant band can pull a mark far out, and the centre too.", "Densities of states are of both spins, and are converged to about 5%, except beside narrow peaks and in dips. Those at the Fermi level are averaged over about 0.1 eV, so beside a steep edge they take in its tail.", "The rest of the states lies in shells that aren't named, such as most elements' outer s, or in no orbital, as between the atoms. Most metals' empty p shells aren't projected on, so their neighbours' counts and shares take in part of that weight.", "These states are calculated without spin–orbit coupling, which would split Hg 5d, Se 4p, Sn 5p and Te 5p.", "The remaining notes are on the crystal's structure and ground state.", "r²SCAN+rVV10 puts Cu's and Ag's filled d levels too high, so such a compound's gap is typically 0.6 to 1.1 eV too narrow, and can close."], "structure": {"cell": {"a": 8.555, "b": 8.524, "c": 11.837}, "sites": [["Cu", "8b", 0.25, 0.25, 0], ["Hg", "4a", 0, 0, 0.232], ["Sn", "4a", 0, 0, 0.7312], ["Te", "8d", 0.2472, 0, 0.8822], ["Se", "8c", 0, 0.2428, 0.5974]], "relaxed_in": "r²SCAN+rVV10", "starting_structure": "a calculated one from the Open Quantum Materials Database"}, "values": {"filled_shells": {"Cu 3d": {"electrons_per_atom": 9.8, "centre_eV": -2.25, "lower_mark_eV": -3.6, "upper_mark_eV": -1.1}, "Hg 5d": {"electrons_per_atom": 10.0, "centre_eV": -7.35, "lower_mark_eV": -7.7, "upper_mark_eV": -6.4}, "Sn 5s": {"electrons_per_atom": 1.4, "centre_eV": -8.35, "lower_mark_eV": -13.3, "upper_mark_eV": -4.4}, "Sn 5p": {"electrons_per_atom": 2.1, "centre_eV": null, "lower_mark_eV": null, "upper_mark_eV": -1.6}, "Te 5s": {"electrons_per_atom": 1.8, "centre_eV": -11.78, "lower_mark_eV": -12.3, "upper_mark_eV": -7.1}, "Te 5p": {"electrons_per_atom": 4.6, "centre_eV": -3.19, "lower_mark_eV": -6.1, "upper_mark_eV": -0.8}, "Se 4p": {"electrons_per_atom": 4.7, "centre_eV": -3.7, "lower_mark_eV": -6.3, "upper_mark_eV": -1.1}}, "states_at_the_fermi_level_per_eV_per_atom": 0.041, "mean_states_per_eV_per_atom_in_ranges_from_the_fermi_level": {"−1.5 to 0 eV": 0.63, "−0.3 to 0 eV": 0.16, "0 to 0.3 eV": 0.019, "0 to 1.5 eV": 0.18}, "shares_at_the_fermi_level_percent": {"Te 5p": 39, "Cu 3d": 29, "Se 4p": 21, "Sn 5s": 2, "Sn 5p": 1, "Hg 5d": 1, "the rest": 6}, "states_at_the_fermi_level_per_eV_per_atom_of_its_element": {"Cu 3d": 0.047, "Hg 5d": 0.004, "Sn 5s": 0.008, "Sn 5p": 0.005, "Te 5s": 0.0, "Te 5p": 0.063, "Se 4p": 0.034}}, "ground_state": {"method": "r²SCAN+rVV10", "program": "our DFT code", "energy_above_hull_meV_per_atom": 32, "magnetic_order": "none"}, "notes_on_the_results": {"notes": ["Part of Sn 5p lies far down, among the s bands, which pull its lower mark down to −12.9 eV, and can pull its centre too, which comes out at −5.11 eV, so neither is given as a value.", "Within 1.5 eV of the Fermi level the density of states, per eV and atom and averaged over about 0.1 eV, is highest (1.15) at the lower end of that range. Within 1.5 eV of the Fermi level it is lowest (0.017) at +0.15 eV."]}, "run_times": {"this_property": ["Our DFT code, r²SCAN+rVV10 single point with density of states (8 atoms, 7×7×7 k-mesh, 12×12×12 k-mesh for the density of states): 51 s on 16 vCPUs (AMD EPYC)."]}}